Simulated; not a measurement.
{"material": "amorphous SiO₂/largely crystalline HfO₂ with an oxide layer of 75% Ti and 25% Yb", "family": "dipole layers between amorphous silica and largely crystalline hafnia", "design": {"dopant": "Ti", "codopant": "Yb", "share": 25}, "added_cations_1e14_per_cm2": {"Ti": 5.44, "Yb": 1.81}, "method": "Learned potentials made this structure. NEP89 quenched the two films, and PET-MAD relaxed them, and then, with every mass set to 25 u, melted the middle of the stack at 5000 K, held it at 3200 K for 4.5 ps, cooled it to 1400 K in 9 ps and then to 100 K, and relaxed it. r²SCAN in VASP at 420 eV (PAW, Γ point, dipole correction) then relaxed it for up to 12 steps, towards 0.12 eV/Å. Atoms tagged 0 stayed where the potentials put them, and those tagged 2 moved as one body. A threshold shift is the vacuum step of a blank, which is the same stack with a layer of HfO₂, less this stack's. The learned potential is poor for open 4f shells, so it melted Lu in place of Yb, and only the DFT relaxation tells the two apart. There Yb is trivalent, with its 4f electrons held in the core, so their levels are left out of the gap. Our DFT code has no PAW file of Eu, Gd or Yb with 4f in the core, so VASP calculated these cells. The undoped ones are our DFT code's.", "check_against_measurements": "This method missed its check: for six elements, differences between mean shifts were 0.32 V off, where 0.25 was allowed and predicting no change gives 0.44. That supports a large change's direction, and not its size. The other quantities are unchecked. Measured with Ti alone, in other stacks: about +0.25 V for 1 nm of its oxide (Maeng et al., Applied Physics Letters 96, 082905, 2010). No measured shift was compared for Yb.", "limits": "There is no silicon channel, gate metal or fixed charge, and the layer was put at the interface by hand. The potentials have no explicit long-range electrostatics. PET-MAD's energies favour large dipoles more than r²SCAN's do, so it probably exaggerates differences between layers. The slab's free faces can set its gap. The melt's height is fixed by an assumed volume for each oxide, which the added thickness mostly repeats.", "note": "This is one small glass. Its step scatters from glass to glass by 0.6 to 1.2 V, depending on the layer, so only the mean of many is a prediction. A state's shares are of its weight inside VASP's PAW spheres, and another division would give other shares.", "zero_of_the_shifts": "The blank only adds HfO₂ to HfO₂, which should shift nothing, yet its vacuum step lies 0.26 ± 0.05 V from that of the stack with no layer, for an unknown cause. So the zero of these shifts is unsure by about that much, and those from the blank were mostly more negative than the measured ones. This layer's mean shift is negative from the blank and positive from the stack with no layer, so the calculation doesn't show which way it moves a threshold.", "threshold_shift_of_all_cells_V": {"mean": -0.087, "standard_error": 0.07, "cells": 126, "mean_from_the_stack_with_no_layer": 0.182}, "r2SCAN": {"vacuum_step_hafnia_less_silica_eV": -0.228, "slab_gap_eV": 3.016, "highest_filled_state_shares": {"O": 0.94, "Si": 0.0, "Hf": 0.06, "Ti": 0.0, "Yb": 0.0}, "lowest_empty_state_shares": {"O": 0.07, "Si": 0.0, "Hf": 0.06, "Ti": 0.86, "Yb": 0.0}, "threshold_shift_V": -1.412, "largest_force_left_eV_per_angstrom": 0.096, "dopants": {"Ti": {"effective_coordination_number": 4.01, "oxygen_bond_angstrom": 1.849, "share_of_its_oxygens_on_Si": 0.26, "share_of_its_oxygens_on_Hf": 0.57}, "Yb": {"effective_coordination_number": 4.71, "oxygen_bond_angstrom": 2.171, "share_of_its_oxygens_on_Si": 0.22, "share_of_its_oxygens_on_Hf": 0.56}}, "Si_O_Si_bridges": 42, "oxygens_on_one_Si": 12, "O_O_bonds": 0}, "HSE06_on_that_structure": {"slab_gap_eV": 4.267}, "structure_from_the_learned_potentials": {"cell_angstrom": [10.5, 10.5, 29.0], "elements": "O O Si O Si O Si O O O O Si O Si O O Si O O O O O O Si O O O O Si O O O Si Si Si O O Si O O Si O Si O O Si Si O O Si O Si Si O Si Si O O O O O O O O O O O Si O O Si Si O O Hf Hf O O O Hf Hf O O O O Hf Hf O Hf O Hf Hf O O O O O O O Hf Hf O O O O O O O O O Hf Hf O O O Hf Hf O O Hf O Hf O O O O Hf O Hf Hf O Hf Hf O O O O O Hf O Hf O O O Ti O Ti Ti O O O O O Ti Yb O O O Ti Ti O O O O O O Yb", "tags": "00001100111011010101000000110000100001011011001110101111010001100100101011122122111212212221211121221111211112211212122221222111222112221212122111111111111111111111111", "positions_angstrom": [[2.664, 7.051, 7.516], [5.564, 3.476, 7.988], [6.219, 0.589, 7.018], [2.446, 10.055, 8.928], [4.408, 4.164, 11.776], [6.003, 0.381, 10.381], [6.163, 3.412, 6.487], [1.375, 8.033, 5.483], [8.314, 9.796, 10.177], [6.685, 6.513, 10.077], [8.996, 0.396, 15.871], [8.824, 4.387, 7.305], [4.936, 5.764, 11.995], [8.71, 1.723, 16.674], [7.292, 1.156, 8.13], [9.252, 6.94, 9.974], [5.41, 6.345, 5.994], [4.109, 7.093, 9.872], [6.736, 7.254, 5.684], [0.304, 0.028, 10.119], [0.376, 8.959, 7.735], [8.032, 5.595, 7.985], [9.531, 3.603, 8.545], [0.558, 3.048, 8.567], [3.46, 4.846, 8.566], [6.916, 9.828, 6.283], [4.959, 3.224, 12.919], [5.85, 0.232, 13.014], [0.179, 8.973, 6.136], [4.008, 6.889, 5.3], [3.392, 2.081, 8.588], [5.607, 4.732, 5.67], [1.286, 4.184, 11.226], [7.649, 8.38, 6.475], [3.836, 6.4, 8.443], [9.908, 4.815, 6.164], [5.872, 1.86, 6.02], [9.407, 0.273, 10.917], [5.21, 6.528, 7.592], [1.026, 8.187, 10.284], [8.55, 4.61, 16.317], [7.77, 8.082, 8.085], [5.38, 6.997, 10.902], [10.379, 6.982, 12.472], [9.162, 8.438, 5.837], [3.307, 0.58, 7.965], [7.929, 6.798, 9.069], [9.076, 5.466, 15.042], [0.9, 5.568, 10.501], [0.934, 4.253, 6.059], [0.724, 1.634, 14.704], [4.21, 3.451, 8.851], [7.425, 0.652, 9.696], [3.612, 1.136, 14.702], [0.99, 9.394, 9.153], [5.348, 10.019, 11.635], [0.987, 2.714, 5.437], [4.75, 3.517, 10.367], [1.383, 4.032, 7.588], [1.86, 5.415, 5.426], [4.829, 0.07, 7.714], [1.239, 3.073, 10.024], [8.542, 1.618, 10.474], [2.594, 0.757, 6.51], [7.766, 3.491, 6.506], [4.325, 9.636, 17.562], [0.278, 0.039, 5.63], [2.464, 6.873, 5.896], [3.791, 10.12, 11.465], [0.528, 1.597, 7.819], [0.084, 6.908, 10.897], [1.073, 1.298, 6.289], [4.338, 6.939, 19.966], [4.689, 2.034, 17.944], [0.717, 7.435, 18.164], [2.313, 8.824, 23.28], [0.842, 8.826, 21.886], [2.06, 0.844, 16.824], [8.813, 8.835, 21.679], [2.315, 1.822, 23.279], [8.185, 8.816, 19.54], [6.866, 9.065, 18.07], [7.467, 3.625, 19.615], [1.167, 0.075, 23.7], [4.171, 4.999, 17.802], [2.314, 5.32, 23.277], [10.231, 3.573, 22.164], [9.981, 3.556, 20.061], [7.568, 5.325, 23.264], [3.612, 7.072, 23.65], [4.977, 7.074, 22.174], [3.544, 2.046, 19.635], [3.611, 0.073, 23.655], [5.733, 8.399, 11.608], [1.516, 3.617, 16.65], [1.653, 5.569, 14.224], [8.814, 1.824, 21.682], [1.758, 9.497, 14.178], [0.846, 5.322, 21.881], [4.975, 0.074, 22.176], [8.507, 5.347, 19.617], [4.532, 0.101, 19.926], [7.256, 0.284, 19.89], [1.668, 5.527, 18.451], [3.559, 8.828, 21.694], [2.762, 7.585, 12.507], [10.146, 6.822, 19.884], [9.397, 4.894, 17.726], [3.743, 3.844, 15.561], [6.089, 8.825, 21.88], [4.978, 3.573, 22.174], [0.828, 3.606, 18.569], [9.846, 1.864, 17.916], [6.091, 1.822, 21.887], [0.731, 6.599, 16.255], [10.232, 7.074, 22.162], [3.646, 8.68, 19.241], [8.864, 7.077, 23.632], [6.421, 0.072, 23.698], [7.566, 8.825, 23.266], [8.817, 5.326, 21.679], [2.567, 5.518, 16.431], [1.167, 3.574, 23.7], [8.862, 0.077, 23.642], [3.563, 1.821, 21.693], [6.064, 2.216, 15.352], [0.596, 0.056, 18.367], [8.829, 3.072, 15.829], [7.569, 1.823, 23.27], [10.229, 0.077, 22.167], [3.611, 3.569, 23.65], [5.346, 3.555, 16.736], [8.466, 1.927, 19.646], [6.091, 5.325, 21.88], [6.422, 3.577, 23.695], [1.17, 7.071, 23.695], [4.762, 3.707, 20.071], [8.862, 3.576, 23.635], [5.945, 0.236, 18.281], [3.563, 5.32, 21.693], [10.496, 9.845, 15.042], [0.845, 1.825, 21.885], [6.423, 7.076, 23.693], [9.927, 0.244, 20.033], [3.162, 6.274, 13.473], [2.372, 3.76, 19.874], [3.654, 5.152, 19.597], [0.413, 1.91, 12.933], [7.447, 6.965, 19.691], [2.807, 7.539, 17.63], [9.824, 0.322, 12.487], [0.934, 9.212, 16.69], [7.397, 1.631, 17.647], [5.147, 1.682, 13.946], [1.974, 9.599, 12.085], [1.705, 9.099, 19.27], [9.682, 8.872, 18.256], [2.79, 4.439, 11.9], [10.405, 6.528, 14.451], [2.287, 2.112, 15.673], [0.275, 3.674, 12.368], [3.621, 6.963, 15.136], [9.662, 8.161, 14.672], [1.669, 1.646, 19.1], [1.826, 1.347, 12.245], [6.972, 4.734, 16.637], [3.014, 9.024, 15.961]]}, "structure_after_r2SCAN": {"cell_angstrom": [10.5, 10.5, 29.0], "elements": "O O Si O Si O Si O O O O Si O Si O O Si O O O O O O Si O O O O Si O O O Si Si Si O O Si O O Si O Si O O Si Si O O Si O Si Si O Si Si O O O O O O O O O O O Si O O Si Si O O Hf Hf O O O Hf Hf O O O O Hf Hf O Hf O Hf Hf O O O O O O O Hf Hf O O O O O O O O O Hf Hf O O O Hf Hf O O Hf O Hf O O O O Hf O Hf Hf O Hf Hf O O O O O Hf O Hf O O O Ti O Ti Ti O O O O O Ti Yb O O O Ti Ti O O O O O O Yb", "tags": "00001100111011010101000000110000100001011011001110101111010001100100101011122122111212212221211121221111211112211212122221222111222112221212122111111111111111111111111", "positions_angstrom": [[2.664, 7.051, 7.516], [5.564, 3.476, 7.988], [6.219, 0.589, 7.018], [2.446, 10.055, 8.928], [4.399, 4.264, 11.768], [5.958, 0.477, 10.403], [6.163, 3.412, 6.487], [1.375, 8.033, 5.483], [8.236, 9.798, 10.169], [6.68, 6.595, 10.086], [8.824, 0.651, 15.793], [8.824, 4.387, 7.305], [4.916, 5.853, 11.958], [8.421, 1.981, 16.559], [7.292, 1.156, 8.13], [9.274, 6.938, 9.917], [5.41, 6.345, 5.994], [4.103, 7.142, 9.844], [6.736, 7.254, 5.684], [0.249, 0.025, 10.098], [0.376, 8.959, 7.735], [8.032, 5.595, 7.985], [9.531, 3.603, 8.545], [0.558, 3.048, 8.567], [3.46, 4.846, 8.566], [6.916, 9.828, 6.283], [4.984, 3.371, 12.927], [5.78, 0.337, 13.046], [0.179, 8.973, 6.136], [4.008, 6.889, 5.3], [3.392, 2.081, 8.588], [5.607, 4.732, 5.67], [1.291, 4.252, 11.2], [7.649, 8.38, 6.475], [3.836, 6.4, 8.443], [9.908, 4.815, 6.164], [5.872, 1.86, 6.02], [9.352, 0.24, 10.906], [5.21, 6.528, 7.592], [1.036, 8.22, 10.26], [8.236, 4.869, 16.174], [7.77, 8.082, 8.085], [5.359, 7.085, 10.897], [10.319, 7.122, 12.402], [9.162, 8.438, 5.837], [3.307, 0.58, 7.965], [7.924, 6.804, 9.066], [8.787, 5.722, 14.905], [0.952, 5.644, 10.474], [0.934, 4.253, 6.059], [0.496, 1.834, 14.582], [4.21, 3.451, 8.851], [7.382, 0.684, 9.707], [3.368, 1.413, 14.579], [0.986, 9.413, 9.142], [5.282, 10.126, 11.667], [0.987, 2.714, 5.437], [4.723, 3.558, 10.375], [1.383, 4.032, 7.588], [1.86, 5.415, 5.426], [4.829, 0.07, 7.714], [1.249, 3.122, 10.014], [8.532, 1.62, 10.477], [2.594, 0.757, 6.51], [7.766, 3.491, 6.506], [3.998, 9.874, 17.505], [0.278, 0.039, 5.63], [2.464, 6.873, 5.896], [3.724, 10.253, 11.497], [0.528, 1.597, 7.819], [0.09, 6.959, 10.852], [1.073, 1.298, 6.289], [3.948, 7.229, 19.862], [4.357, 2.318, 17.831], [0.37, 7.708, 18.07], [1.87, 9.113, 23.131], [0.4, 9.116, 21.738], [1.781, 1.077, 16.711], [8.371, 9.124, 21.53], [1.872, 2.111, 23.13], [7.837, 9.136, 19.376], [6.606, 9.426, 17.862], [7.096, 3.924, 19.403], [0.725, 0.365, 23.552], [3.836, 5.249, 17.706], [1.871, 5.609, 23.128], [9.788, 3.863, 22.015], [9.585, 3.846, 19.922], [7.125, 5.615, 23.115], [3.169, 7.362, 23.501], [4.534, 7.364, 22.025], [3.161, 2.31, 19.502], [3.168, 0.362, 23.506], [5.661, 8.504, 11.592], [1.271, 3.851, 16.577], [1.448, 5.755, 14.183], [8.371, 2.114, 21.533], [1.552, 9.648, 14.126], [0.403, 5.612, 21.732], [4.532, 0.364, 22.028], [8.135, 5.64, 19.465], [4.134, 0.385, 19.812], [6.838, 0.581, 19.777], [1.323, 5.776, 18.369], [3.117, 9.118, 21.545], [2.711, 7.685, 12.485], [9.783, 7.089, 19.756], [9.07, 5.17, 17.584], [3.495, 4.16, 15.426], [5.646, 9.115, 21.732], [4.535, 3.863, 22.025], [0.46, 3.839, 18.458], [9.533, 2.177, 17.806], [5.649, 2.112, 21.738], [0.456, 6.854, 16.155], [9.79, 7.364, 22.014], [3.258, 8.978, 19.187], [8.422, 7.367, 23.483], [5.978, 0.362, 23.55], [7.124, 9.115, 23.117], [8.374, 5.616, 21.53], [2.265, 5.753, 16.38], [0.724, 3.864, 23.552], [8.42, 0.366, 23.493], [3.121, 2.11, 21.544], [5.789, 2.382, 15.398], [0.221, 0.314, 18.216], [8.517, 3.324, 15.699], [7.126, 2.113, 23.121], [9.786, 0.366, 22.018], [3.169, 3.859, 23.501], [5.03, 3.845, 16.652], [8.079, 2.219, 19.505], [5.649, 5.615, 21.731], [5.979, 3.867, 23.546], [0.727, 7.361, 23.546], [4.342, 3.976, 19.951], [8.419, 3.865, 23.486], [5.596, 0.523, 18.163], [3.12, 5.61, 21.545], [10.254, 10.071, 14.89], [0.402, 2.115, 21.736], [5.98, 7.366, 23.545], [9.489, 0.494, 19.856], [3.025, 6.365, 13.513], [1.974, 3.984, 19.759], [3.212, 5.438, 19.483], [0.239, 2.033, 12.807], [7.11, 7.28, 19.503], [2.457, 7.79, 17.583], [9.745, 0.299, 12.479], [0.628, 9.46, 16.573], [7.117, 1.853, 17.535], [5.001, 1.81, 13.934], [1.896, 9.69, 12.077], [1.323, 9.389, 19.142], [9.354, 9.112, 18.113], [2.77, 4.482, 11.917], [10.179, 6.755, 14.378], [2.042, 2.357, 15.576], [0.2, 3.814, 12.295], [3.392, 7.139, 15.151], [9.422, 8.394, 14.516], [1.296, 1.877, 18.974], [1.678, 1.438, 12.159], [6.651, 5.0, 16.466], [2.733, 9.192, 15.93]]}, "run_times": ["melt and quench of 2 cells with the learned potential PET-MAD, 64 runs (167 atoms): 2,597 to 5,814 s each on 4 vCPUs (AMD EPYC, Intel Xeon).", "r²SCAN relaxation in VASP, 128 runs (167 atoms): 1,083 to 16,173 s each on 16 vCPUs (AMD EPYC, Intel Xeon).", "HSE06 single point in VASP, 4 runs (167 atoms): 1,856 to 2,210 s each on 16 vCPUs (AMD EPYC, Intel Xeon)."]}